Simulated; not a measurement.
{"formula": "YAu2Ga2", "space_group": "I4/mmm", "property": "Mössbauer parameters", "of": {"nucleus": "197Au"}, "method": {"name": "r²SCAN", "program": "dft", "known_error": "Those of linear gold(I) were 11 to 38% too small, and those of square-planar gold(III) up to 1.9 mm/s off, most of all where the measured one is near zero."}, "notes": ["Spin–orbit coupling is left out, which can move the gradients at and beside Au. In our tests it moved some heavy elements' by next to nothing, and Bi's in Bi₂Se₃ by over half.", "The line was fitted to shifts from −1.47 to +2.45 mm/s, so one outside that range may be further off."], "values": {"sites": {"Au": {"isomer_shift_mm_per_s": null, "quadrupole_splitting_mm_per_s": -0.52, "Vzz_1e21_V_per_m2": -4.91, "asymmetry": 0, "Vzz_axis": "along c"}}}, "structure": {"cell": {"a": 4.39, "c": 10.156}, "sites": [["Y", "2a", 0, 0, 0], ["Au", "4d", 0, 0.5, 0.25], ["Ga", "4e", 0, 0, 0.3819]], "relaxed_in": "r²SCAN", "starting_structure": "a calculated one from the Open Quantum Materials Database"}, "ground_state": {"method": "r²SCAN", "program": "dft", "energy_above_hull_meV_per_atom": 29, "magnetic_order": "none"}, "notes_on_the_results": {"notes": ["The parameters are for atoms at rest. Velocities are for the γ ray of 77.3 keV. The splitting has the sign of eQVzz, for the ground level's tabulated quadrupole moment Q of +547 mb (Stone, IAEA, INDC(NDS)-0833, 2021).", "At Au the isomer shift comes out as +2.86 mm/s.", "By Löwdin's projections in the DFT code, Au's d orbitals hold 9.60 electrons, and dxy + dx²−y² − (dxz + dyz)/2 − dz² is +0.02, with z along the axis of Vzz. These counts move charge from anions to cations, so they compare only between sites with like neighbours, and to about 0.03 electron. A positive imbalance makes Vzz more positive, but uneven p orbitals, which aren't counted, often outweigh it.", "The isomer shift is against a source in Pt, from the density at the nucleus by a straight line that is fitted to the measured shifts of 12 sites. It misses those by nearly a fifth of their range, so the shift isn't given as a value.", "The remaining notes are on the crystal's structure and ground state.", "The crystal lies 29 meV per atom above another structure of this formula, one from OQMD in space group P4/nmm."]}, "run_times": {"this_property": ["r²SCAN single point with electric field gradients (5 atoms, 4,000 k-points): 21 s on 4 vCPUs (Intel Xeon).", "r²SCAN single point with electric field gradients on a coarser k-mesh as a check (5 atoms, 2,025 k-points): 26 s on 4 vCPUs (Intel Xeon).", "r²SCAN single point (5 atoms, 864 k-points): 21 s on 4 vCPUs (Intel Xeon).", "Together these used 4.5 vCPU-minutes."]}}